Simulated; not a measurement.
{"formula": "Li4Fe5Sb3O16", "space_group": "Cm", "property": "relaxed structure and formation energy", "method": {"name": "r²SCAN+U (U = 2.5 eV on Fe)", "program": "dft", "known_error": "On oxides and halides with a U in our tests, it missed measured formation enthalpies by 0.03 eV per atom and volumes by 1% on average. Its competing phases and elements may have used any of our builds. Put on one zero, their energies agreed within 0.13 meV per atom in nine of ten, but about one magnetic run in fifty ended in another state."}, "notes": ["A learned potential took the relaxation's first steps, and DFT finished it. No distortion of lower symmetry was looked for, except any that an order of spins or orbitals brings, so the crystal may be unstable against one.", "The values with spin–orbit coupling rest on a further run, with no atom moved and the spins started along c. All the others leave it out.", "The hull is built from a list of measured and predicted phases of these elements, in the same method. Most of those were relaxed by a learned potential and then loosely by DFT, which in a few left the potential's cell as it was.", "The energies of the metals with a U, and of O₂, F₂ and Cl₂, each have a shift that is fitted to measured formation enthalpies.", "A label such as Li1 counts that element's sites, in the structure's order.", "The formation energy is relative to bcc Li, Fe's fitted energy, rhombohedral Sb and O₂'s fitted energy.", "In our tests on oxides, the gap in r²SCAN with a U missed measured ones by 0.5 eV on average, and was about as often too wide as too narrow.", "r²SCAN+U can choose the wrong magnetic order, or give one to a crystal that really has none."], "caution": "Some of these results are doubtful; see the notes after them.", "structure": {"cell": {"a": 10.542, "b": 6.045, "c": 9.683, "beta": 90.21}, "sites": [["Li", "2a", 0, 0, 0], ["Li", "2a", 0.0048, 0, 0.5102], ["Li", "2a", 0.331, 0, 0.6199], ["Li", "2a", 0.6659, 0, 0.1048], ["Fe", "2a", 0.1561, 0, 0.2855], ["Fe", "2a", 0.3139, 0, -0.0004], ["Fe", "2a", 0.6442, 0, 0.5154], ["Fe", "4b", 0.077, 0.2566, 0.7879], ["Sb", "2a", 0.8216, 0, 0.7892], ["Sb", "4b", 0.405, 0.2467, 0.2845], ["O", "2a", 0.156, 0, 0.9056], ["O", "2a", 0.3316, 0, 0.3998], ["O", "2a", 0.4764, 0, 0.164], ["O", "2a", 0.5125, 0, 0.6718], ["O", "2a", 0.6624, 0, 0.9025], ["O", "2a", 0.8295, 0, 0.3964], ["O", "2a", 0.9798, 0, 0.1796], ["O", "2a", 0.9889, 0, 0.694], ["O", "4b", 0.059, 0.2419, 0.3962], ["O", "4b", 0.2382, 0.2742, 0.6723], ["O", "4b", 0.2585, 0.2268, 0.1605], ["O", "4b", 0.4077, 0.2613, 0.905]], "relaxed_in": "r²SCAN+U (U = 2.5 eV on Fe)", "before_relaxation": {"source": "a calculated one from the Materials Project", "space_group": "Cm", "cell": {"a": 10.688, "b": 6.12, "c": 9.813, "beta": 90.76}, "sites": [["Li", "2a", 0, 0, 0], ["Li", "2a", 0.0015, 0, 0.5113], ["Li", "2a", 0.3298, 0, 0.6203], ["Li", "2a", 0.6665, 0, 0.106], ["Fe", "2a", 0.159, 0, 0.2854], ["Fe", "2a", 0.315, 0, 0.0012], ["Fe", "2a", 0.6459, 0, 0.515], ["Fe", "4b", 0.0767, 0.2589, 0.786], ["Sb", "2a", 0.8203, 0, 0.789], ["Sb", "4b", 0.4072, 0.2462, 0.2859], ["O", "2a", 0.1556, 0, 0.9052], ["O", "2a", 0.3327, 0, 0.4], ["O", "2a", 0.4781, 0, 0.1653], ["O", "2a", 0.5082, 0, 0.6738], ["O", "2a", 0.6617, 0, 0.901], ["O", "2a", 0.8327, 0, 0.3968], ["O", "2a", 0.9834, 0, 0.1817], ["O", "2a", 0.9882, 0, 0.6952], ["O", "4b", 0.0606, 0.2408, 0.3987], ["O", "4b", 0.2363, 0.2756, 0.67], ["O", "4b", 0.2613, 0.2267, 0.1608], ["O", "4b", 0.4067, 0.2608, 0.9048]]}}, "values": {"formation_energy_eV_per_atom": -1.787, "energy_above_hull_meV_per_atom": 62, "band_gap_eV": 0.7, "gap_is_direct": false, "least_direct_gap_eV": 1.08, "density_g_per_cm3": 5.0, "volume_Å3_per_atom": 11.02, "magnetic_order": "ferrimagnetic", "kind_of_order_is_decided_in_this_method": false, "net_moment_μB_per_formula_unit": 5.0, "formation_energy_with_spin_orbit_eV_per_atom": -1.783, "band_gap_with_spin_orbit_eV": 0.7, "dimensions_of_bonding": 3, "is_polar": true, "nearest_neighbours_Å": {"Li–O": 1.75, "Fe–O": 1.89, "Sb–O": 1.95}, "neighbours": {"Li1": "4 O (1 at 1.75, 1 at 1.88 and 2 at 1.97 Å) [LiO₄ tetrahedron, uneven bonds, angles 94 to 126°]", "Li2": "4 O (1 at 1.79, 2 at 1.92 and 1 at 2.15 Å) [LiO₄, with angles of 88, 99, 115 and 127°]", "Li3 and Li4": "4 O at 1.96 to 2.13 Å [LiO₄ tetrahedron, angles 104 to 114°]", "Fe1 and Fe2": "6 O at 1.89 to 2.33 Å [FeO₆ octahedron, uneven bonds, angles 73 to 102°]", "Fe3": "6 O (1 at 2.06, 2 at 2.14 and 3 at 2.27 Å) [FeO₆ octahedron, uneven bonds, angles 74 to 97°]", "Fe4": "6 O at 1.97 to 2.12 Å [FeO₆ octahedron, angles 79 to 100°]", "Sb1 and Sb2": "6 O at 1.95 to 2.04 Å [SbO₆ octahedron, angles 81 to 97°]", "O1": "1 Li at 1.88 Å and 3 Fe (1 at 1.89 and 2 at 2.10 Å)", "O2, O3 and O6": "2 Sb at 2.02 to 2.04 Å, 1 Li at 2.08 to 2.15 Å and 1 Fe at 2.15 to 2.33 Å", "O4": "3 Fe (2 at 1.97 and 1 at 2.06 Å) and 1 Li at 1.98 Å", "O5, O8, O9, O11 and O12": "1 Li at 1.79 to 1.99 Å, 1 Sb at 1.95 to 2.04 Å and 2 Fe at 2.02 to 2.16 Å", "O7": "1 Li at 1.75 Å, 2 Sb at 2.00 Å and 1 Fe at 2.12 Å", "O10": "1 Sb at 1.98 Å, 1 Li at 1.99 Å and 2 Fe at 2.04 and 2.27 Å"}, "shortest_distances_of_other_pairs_Å": {"Li–Fe": 2.7, "Li–Sb": 2.77, "Fe–Fe": 2.94, "Fe–Sb": 2.97, "Sb–Sb": 2.98, "Li–Li": 3.6}, "lowest_mixture_of_other_formulas": [{"formula": "LiFe5O8", "space_group": "P4_332", "share_of_atoms": 0.429, "formation_energy_eV_per_atom": -1.789, "structure_is_from": "the Materials Project"}, {"formula": "LiSbO3", "space_group": "Pnna", "share_of_atoms": 0.337, "formation_energy_eV_per_atom": -1.942, "structure_is_from": "the Materials Project"}, {"formula": "Li4FeSbO6", "space_group": "C2", "share_of_atoms": 0.135, "formation_energy_eV_per_atom": -2.055, "structure_is_from": "OQMD"}, {"formula": "FeSb2O4", "space_group": "P4_2/mbc", "share_of_atoms": 0.1, "formation_energy_eV_per_atom": -1.514, "structure_is_from": "the Materials Project"}], "energy_above_that_mixture_meV_per_atom": 62}, "notes_on_the_results": {"notes": ["Through its 4 O, each Li shares edges with 0 to 2 Fe and 0 to 2 Sb, and corners with 4 to 8 Fe and 1 to 5 Sb. Through its 6 O, each Fe shares edges with 0 to 1 Li, 1 to 3 Fe and 1 to 4 Sb, and corners with 4 to 6 Li, 2 to 4 Fe (Fe–O–Fe 126 to 127°) and 0 to 4 Sb. Through its 6 O, Sb1 shares edges with 1 Li and 5 Fe, and corners with 4 Li and 2 Fe. Through its 6 O, Sb2 shares edges with 1 Li, 3 Fe and 2 Sb, and corners with 4 Li and 2 Fe.", "No other structure of this formula was found to lie lower.", "The magnetic order is undecided, since the lowest states are too close to rank with confidence.", "Occupations of the d shells' natural orbitals, out of 1 for each spin, with U = 2.5 eV on Fe: Fe1, majority 1.00 × 2, 0.99 × 3 and minority 0.96, 0.14, 0.10, 0.04, 0.02; Fe2, majority 1.00 × 3, 0.99 × 2 and minority 0.25, 0.23, 0.11 × 2, 0.08; Fe3, majority 1.00 × 3, 0.99 × 2 and minority 0.97, 0.12, 0.08, 0.03 × 2; Fe4, majority 1.00 × 3, 0.99 × 2 and minority 0.29, 0.26, 0.11, 0.08, 0.05.", "The electrons with a U may settle in several states, and this is the lowest that a search found in this cell.", "The band gap runs from the top of the valence bands at the zone-boundary point k = (0.5, 0.5, −0.5) in the majority spin to the bottom of the conduction bands at Γ in the other. The least direct gap within one spin lies at the zone-boundary point k = (0.5, 0.5, −0.5). Here k is in the reciprocal axes of the conventional cell."]}, "run_times": {"relaxation_and_ground_state": ["The learned potential PET-OMat, first guess at the structure, which DFT may not use (28 atoms): 11 s on 4 vCPUs (Intel Xeon).", "r²SCAN+U single point, 24 runs: from 16 s (28 atoms, 48 k-points, light settings) to 3.3 min (28 atoms, 48 k-points, spin-polarised, light settings) on 4 vCPUs, summing to 29 min.", "r²SCAN+U single point, 22 runs (spin-polarised): from 13 s to 69 s (both of those: 28 atoms, 48 k-points, light settings) on 16 vCPUs, summing to 12 min.", "r²SCAN+U single point (56 atoms, 24 k-points, spin-polarised, light settings): 4 s on one H100 GPU.", "r²SCAN+U search for the lowest filling of the orbitals (28 atoms, 9 k-points, spin-polarised, light settings): 2.2 min on 16 vCPUs (Intel Xeon).", "r²SCAN+U search for the lowest filling of the orbitals (28 atoms, 9 k-points, spin-polarised, light settings): 80 s on 4 vCPUs (Intel Xeon Platinum 8488C).", "r²SCAN+U relaxation, 2 runs (spin-polarised): 58 s (56 atoms, 30 k-points, 7 steps) and 1.8 min (28 atoms, 64 k-points, 9 steps) on 16 vCPUs.", "r²SCAN+U relaxation (28 atoms, 64 k-points, spin-polarised, 7 steps): 2.7 min on 4 vCPUs (Intel Xeon 6975P-C).", "r²SCAN+U single point with band energies (28 atoms, 144 k-points, bands at 126 k-points, spin-polarised): 6 s on one H100 GPU.", "r²SCAN+U single point with band energies (28 atoms, 144 k-points, bands at 60 k-points, spin-polarised): 55 s on 16 vCPUs (AMD EPYC).", "r²SCAN+U single point with band energies (28 atoms, 48 k-points, bands at 16 k-points, spin-polarised): 2.5 min on 4 vCPUs (Intel Xeon Platinum 8259CL).", "r²SCAN+U+SOC single point with band energies (28 atoms, 48 k-points, bands at 16 k-points): 12 min on 16 vCPUs (Intel Xeon).", "Together these used 10 vCPU-hours and 11 s of an H100."]}}